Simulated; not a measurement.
{"formula": "BaTi2F10", "space_group": "C2/c", "property": "point defect", "of": {"defect": "Ta on Ti's site"}, "method": {"name": "HSE06 supercell at one k-point, with the atoms held where r²SCAN left them after a search in PBEsol, and corrected for its size", "program": "VASP 6.6.1, with our DFT code for the band gap and the permittivities, and pydefect 0.10.1 for the correction"}, "notes": ["Charges from +1 to −1 were calculated, in a supercell of 78 atoms whose images lie 10.9 Å apart. There, at one mean-value k-point, away from Γ, VASP relaxed ten defect structures with PBEsol, and then, with r²SCAN, the best at each charge that the defect held. A relaxation stops, often at its first step in the second functional, once it is predicted to gain under 4 meV more in the first or 8 meV in the second, and that gain is counted. One that runs out of steps may have up to 50 meV left. The size correction (after Kumagai and Oba) uses a static permittivity of 9.0 to 12.4 by axis.", "Only the nearest neighbours are listed, so longer bonds may be left out.", "The remaining notes are on the crystal's structure and ground state.", "The gap of a halide in r²SCAN is typically 25 to 35% too narrow, by our tests."], "caution": "Some of these results are doubtful; see the notes after them.", "values": {"host_band_gap_eV": 6.2, "stable_charges": [1, 0], "further_charges_may_be_stable": true, "transition_levels": [{"charges": "+1/0", "above_valence_band_eV": 5.39, "below_conduction_band_eV": 0.81}]}, "structure": {"cell": {"a": 6.016, "b": 14.763, "c": 8.387, "beta": 107.08}, "sites": [["Ba", "4e", 0, 0.0763, 0.25], ["Ti", "8f", 0.1936, 0.343, 0.1061], ["F", "4e", 0, 0.294, 0.25], ["F", "4e", 0, 0.8026, 0.25], ["F", "8f", 0.0814, 0.3607, 0.552], ["F", "8f", 0.1621, 0.208, 0.0757], ["F", "8f", 0.1835, 0.059, 0.9854], ["F", "8f", 0.2258, 0.4294, 0.2674]], "relaxed_in": "r²SCAN", "starting_structure": "a guess, made by putting other elements into another crystal's structure, and relaxing or resizing it with learned potentials"}, "ground_state": {"method": "r²SCAN", "program": "our DFT code", "energy_above_hull_meV_per_atom": 32, "magnetic_order": "none"}, "notes_on_the_results": {"notes": ["VASP then ran HSE06 on two of the defect's structures and on the perfect cell, with the atoms held. Those are the states that were stable in r²SCAN or might become so, with any other spin that lay lowest in PBEsol but that neither of the two could hold, and the hybrid hasn't tested any other charge. The valence-band top is the perfect cell's highest level, moved by r²SCAN's step from its k-point to the true top, and the gap of 6.2 eV is HSE06's by our DFT code.", "As the Fermi level rises through the gap, the defect's charge goes from +1 to 0. (+1/0) lies 5.39 eV above the valence-band top and 0.81 eV below the conduction-band bottom. No negative state was found to be stable in the gap (but no starting structure put a second electron into the first one's distortion).", "Counting from the valence-band top, the study from r²SCAN's energies, in the same gap, has (+1/0) at 4.60 eV. That study's energy at a charge of 0 isn't plain r²SCAN's, whose self-interaction tends to spread a carrier. The trapped electron's energy is taken from its orbital, as calculated in the same structure without that carrier.", "At a charge of +1, it has 7 F at 1.89 to 2.04 Å, where Ti had 7 F at 1.81 to 2.10 Å. At a charge of 0, with one unpaired electron and 93% of the atoms' spin on one Ti, it has 7 F at 1.89 to 2.00 Å, where Ti had 7 F at 1.81 to 2.10 Å.", "With self-interaction taken out, the study in r²SCAN traps an electron 1.60 eV from the conduction-band bottom, at a charge of 0. Methods can differ by half an eV or more on such a carrier, even on one structure.", "Where Ta has a partly filled d or f shell, its levels are less sure, since its structures and spins come from semilocal functionals, and a hybrid too can misplace such a shell. At a charge of −1 the extra electrons spread widely from each of the search's usual starting structures that settled in PBEsol, whose conduction band lies too low. A DX centre isn't ruled out.", "HSE06 often makes so wide a gap too narrow, by a few tenths of an eV or, in the widest, by over 2 eV, so levels may lie further from one edge or both than is given, and one just inside the true gap may be missed."], "on_the_method": {"known_error": "Twenty donors' levels were 0.13 eV from measured ones on average, but the eight deeper than 0.1 eV were 0.3 off and the worst 1.2."}}, "run_times": {"this_property": ["Our DFT code, r²SCAN single point (26 atoms, 40 k-points): 16 s on 4 vCPUs (Intel Xeon).", "Our DFT code, HSE06 single point with band energies (26 atoms, 20 k-points, bands at 2 k-points): 2.2 min on 16 vCPUs (Intel Xeon).", "Our DFT code, r²SCAN single point with band energies (26 atoms, 60 k-points, bands at 4 k-points): 6 s on 16 vCPUs (AMD EPYC).", "Our DFT code, r²SCAN DFPT Γ-point phonons, permittivity and Born charges with their ground state (26 atoms, 40 k-points, further k-points of its own for the field's response): 66 s on 16 vCPUs (AMD EPYC).", "pydefect, finite-size charge corrections, 18 runs: 2 to 5 s each on 4 vCPUs (Intel Xeon), summing to 50 s.", "Its runs, timed or not, include those on the perfect crystal, and the semilocal search for the defect's structures."]}}